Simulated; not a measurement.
{"formula": "BaTiO3", "space_group": "Pm-3m", "property": "phonon-limited carrier mobility", "of": {"carriers": "electrons"}, "method": {"name": "An attempt at the iterated Boltzmann equation with all phonons and electron–phonon matrix elements in PBEsol at the structure given, dipoles and quadrupoles included, on bands that our own script fitted to HSE06's, with spin–orbit coupling in the bands but not in the permittivities", "program": "ABINIT 10.8.3, and our DFT code for HSE06's bands", "known_error": "In our tests it found imaginary phonons in several crystals that exist at 300 K, among them halides of silver and thallium, and cubic perovskites."}, "notes": ["In an oxide whose conduction band is made of d states, as this one's may be, the electrons drag a distortion of the lattice along. This calculation leaves that out, and gave two such oxides five and eight times their measured mobilities.", "The remaining notes are on the crystal's structure and ground state.", "A measured crystal that otherwise matches it is reported with a distortion to a lower symmetry, which the calculated one lacks.", "The crystal lies 9 meV per atom above another structure of this formula, a measured one (COD 9016624) in space group R3m.", "A real form can lie above another if it is made at high pressure or temperature. DFT can also misrank two forms, as r²SCAN puts rutile above anatase, and hcp Co above bcc.", "The gap in r²SCAN is typically 20 to 30% too narrow, by our tests."], "values": {"drift_mobility_300K_cm2_per_V_s": null}, "structure": {"cell": {"a": 3.994}, "sites": [["Ba", "1a", 0, 0, 0], ["Ti", "1b", 0.5, 0.5, 0.5], ["O", "3c", 0, 0.5, 0.5]], "relaxed_in": "r²SCAN", "starting_structure": "a calculated one from the Materials Project"}, "ground_state": {"method": "r²SCAN", "program": "our DFT code", "energy_above_hull_meV_per_atom": 9, "magnetic_order": "none"}, "notes_on_the_results": {"notes": ["No value is given, since the crystal has imaginary phonons in PBEsol at this structure, which wasn't relaxed in PBEsol. The crystal may distort, or be held by its atoms' own motion, or PBEsol may be wrong at this structure.", "The run's numbers follow all the same, and may be far off. Its mobility at 300 K came out at 69 cm²/(V s). The imaginary phonons, which reach about 24i meV, are left out of the scattering. Real phonons near zero energy scatter too strongly, since nothing here stiffens them as the atoms' own motion would at 300 K.", "The electrons lie in one valley at Γ. The band nearest the gap holds 82% of the electrons, and the next bands hold the rest.", "Averaged over the electrons at 300 K, their conductivity mass is 0.75 mₑ and their density-of-states mass 1.86 mₑ. The mobility and that conductivity mass imply that they lose their momentum every 30 fs.", "With PBEsol's gap widened by 1.41 eV, as much as HSE06 widens it, and without spin–orbit coupling, the electronic permittivity is 5.5. The highest phonon has 90 meV.", "With a third as many wavevectors for the carriers, the mobility is 3% higher."]}, "run_times": {"this_property": ["ABINIT, PBEsol search for band valleys with its ground state (5 atoms, bands with spin–orbit coupling): 8.6 min on 32 vCPUs (AMD EPYC).", "ABINIT, PBEsol DFPT electron–phonon coupling with its ground state and iterative Boltzmann mobilities, completed despite an imaginary phonon (5 atoms, 4×4×4 q-mesh, k-meshes up to 34×34×34 near the band edge, bands with spin–orbit coupling): 39 min on 60 vCPUs (Intel Xeon)."]}}